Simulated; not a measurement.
{"formula": "Ca2LaIn9", "space_group": "P4/mmm", "property": "Bader charges", "method": {"name": "r²SCAN, with Bader's analysis of the density", "program": "our DFT code", "known_error": "In our tests on over 100 crystals, our DFT code's and VASP's mean charges of an element differed by 0.01 e in the median, and by about 0.3 e at most, in perchlorates, where our DFT code's match a calculation with all the electrons."}, "notes": ["A Bader charge is not an oxidation state: in a salt it's usually smaller, and in an alloy it also counts how the atoms share the space.", "Our own script averages the atoms' charges, and gives any maximum of the density on a bond between two like atoms of a non-metal or metalloid to those atoms.", "Electrons between the atoms, as in an electride, count as an atom's unless the density has a maximum there."], "values": {"mean_charges_e": {"Ca": 1.29, "La": 1.23, "In": -0.42}, "mean_basin_volumes_Å3": {"Ca": 14.5, "La": 23.8, "In": 29.0}}, "structure": {"cell": {"a": 4.706, "c": 14.161}, "sites": [["Ca", "2g", 0, 0, 0.3361], ["La", "1a", 0, 0, 0], ["In", "1c", 0.5, 0.5, 0], ["In", "2e", 0, 0.5, 0.5], ["In", "2h", 0.5, 0.5, 0.3334], ["In", "4i", 0, 0.5, 0.1721]], "relaxed_in": "r²SCAN", "starting_structure": "a calculated one from the Alexandria database"}, "ground_state": {"method": "r²SCAN", "program": "our DFT code", "energy_above_hull_meV_per_atom": 32, "magnetic_order": "none"}, "run_times": {"this_property": ["Our DFT code, r²SCAN single point with Bader charges (12 atoms, 288 k-points): 40 s on 4 vCPUs (AMD EPYC)."]}}